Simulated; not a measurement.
{"formula": "Pd3Te4", "space_group": "R-3m", "property": "band gap", "method": {"name": "HSE06, without phonons or spin–orbit coupling, but for the values that name the coupling", "program": "dft", "known_error": "In our tests HSE06 closed several narrow gaps, of up to 0.3 eV, and an optical one of 0.75 eV. A zero can also be false where the real crystal has a lower symmetry."}, "notes": ["The calculation keeps the crystal's symmetry, so it could miss a gap that needs orbitals or charges to order, or atoms to pair."], "caution": "The crystal's structure or ground state is in some doubt; see the notes after the results.", "structure": {"cell": {"a": 4.025, "c": 34.811}, "sites": [["Pd", "3a", 0, 0, 0], ["Pd", "6c", 0, 0, 0.147], ["Te", "6c", 0, 0, 0.2939], ["Te", "6c", 0, 0, 0.4454]], "relaxed_in": "r²SCAN+rVV10", "starting_structure": "a guess, made by putting other elements into another crystal's structure, and relaxing or resizing it with learned potentials"}, "values": {"band_gap_eV": 0.0, "band_gap_with_spin_orbit_eV": 0.0}, "measured": ["Measured on Pd1.5Te2 (alloy): band gap 0 eV (a metal, no gap)."], "ground_state": {"method": "r²SCAN+rVV10", "program": "dft", "energy_above_hull_meV_per_atom": 32, "band_gap_eV": 0.0, "band_gap_with_spin_orbit_eV": 0.0, "magnetic_order": "none"}, "notes_on_the_results": {"notes": ["When HSE06 is made self-consistent with spin–orbit coupling, there is still no gap.", "The remaining notes are on the crystal's structure and ground state.", "Another structure of this formula, one built by analogy with a form of Ni₃Te₄, in space group C2/m, lies 20 meV per atom below the crystal."]}, "run_times": {"this_property": ["HSE06 single point with band energies (7 atoms, 98 k-points, bands at 5 k-points): 31 s on 16 vCPUs (AMD EPYC).", "HSE06 single point (7 atoms, 98 k-points): 16 s on 16 vCPUs (AMD EPYC).", "r²SCAN+SOC single point with band energies (7 atoms, 169 k-points, with a search for the band edges over many further k-points): 16 s on 16 vCPUs (AMD EPYC).", "HSE06+SOC single point with band energies (7 atoms, 98 k-points, bands at 2 k-points): 1.7 min on 32 vCPUs (AMD EPYC).", "r²SCAN single point, 2 runs (7 atoms): 7 s (100 k-points) and 17 s (675 k-points) on 4 vCPUs (AMD EPYC).", "r²SCAN single point with band energies (7 atoms, 338 k-points, bands at 140 k-points): 23 s on 4 vCPUs (AMD EPYC).", "Together these used 75 vCPU-minutes."]}}